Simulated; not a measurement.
{"formula": "EuMn2As2", "space_group": "P-3m1", "property": "Mössbauer parameters", "of": {"nucleus": "151Eu"}, "method": {"name": "r²SCAN", "program": "dft", "known_error": "In our tests its isomer shifts missed 26 measured ones by 1.3 mm/s on average, of a range of 14."}, "notes": ["The parameters are for atoms at rest. Velocities are for the γ ray of 21.54 keV. The coupling is eQVzz, for the ground level's tabulated quadrupole moment Q of +903 mb (Stone, IAEA, INDC(NDS)-0833, 2021).", "The isomer shift is against EuF₃, from the density at the nucleus by a straight line that is fitted to the measured shifts of 26 sites. It spreads the shifts of Eu(II) about half as widely again as they are measured. For Eu(III) it has held only in oxides and a fluoride. Beside Cl and Br, r²SCAN left that ion partly divalent, and its shift 4 mm/s too low. We haven't compared this nucleus's calculated couplings with measured ones.", "Spin–orbit coupling is left out, which can move the gradients at and beside Eu. In our tests it moved some heavy elements' by next to nothing, and Bi's in Bi₂Se₃ by over half.", "The gradients are those of the magnetic state, whose order, uneven filling of the orbitals or slight distortion can give a site a gradient or an asymmetry that the structure's symmetry forbids.", "In a metal, Eu that is really trivalent or of intermediate valence can come out too nearly divalent, with a shift that is several mm/s too low.", "The remaining notes are on the crystal's structure and ground state.", "r²SCAN can make the volume of a compound of divalent Eu 5% too small.", "r²SCAN can give a metal moments that are too large, or that the real one lacks, and can choose the wrong order.", "r²SCAN's large moments on Mn made several metals' volumes over 5% too large in our tests."], "caution": "The crystal's structure or ground state is in some doubt; see the notes after the results.", "structure": {"cell": {"a": 4.256, "c": 7.079}, "sites": [["Eu", "1a", 0, 0, 0], ["Mn", "2d", "1/3", "2/3", 0.3804], ["As", "2d", "1/3", "2/3", 0.7361]], "relaxed_in": "r²SCAN", "starting_structure": "a measured one from the Crystallography Open Database"}, "values": {"sites": {"Eu": {"isomer_shift_mm_per_s": -10.2, "quadrupole_coupling_mm_per_s": -1.47, "Vzz_1e21_V_per_m2": -1.17, "asymmetry": 0, "Vzz_axis": "along c"}}}, "ground_state": {"method": "r²SCAN", "program": "dft", "energy_above_hull_meV_per_atom": 0, "magnetic_order": "ferrimagnetic", "kind_of_order_is_decided_in_this_method": false}, "notes_on_the_results": {"notes": ["No hyperfine field is given, since in our tests at Eu and Gd its contact part was 3 to 8 times the whole measured field.", "The remaining notes are on the crystal's structure and ground state.", "The magnetic order is undecided, since the lowest states are too close to rank with confidence.", "In its magnetic order, a distortion shifts atoms by up to 0.02 Å, which is averaged out in the structure that is given.", "r²SCAN puts europium's filled 4f states too high, which often closes a gap, and then makes its magnetic order unreliable. In that functional the crystal's electrons nearly fill whole bands, so the real one may well be a semiconductor."]}, "run_times": {"this_property": ["r²SCAN single point with electric field gradients, 2 runs (5 atoms, spin-polarised): 67 s (2,025 k-points) and 2.9 min (4,356 k-points) on 16 vCPUs (AMD EPYC)."]}}